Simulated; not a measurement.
{"material": "Au(111) on LiNbO₃(11−20) (lithium niobate structure)", "family": "metal films on oxides and halides", "design": {"metal": "Au(111)", "substrate": "LiNbO3(11-20)"}, "interface": "Au(111) on LiNbO₃(11−20) (lithium niobate structure)", "metal_structure": "fcc", "model": "A clean film on a clean face, at 0 K. It is strained to a common cell with at least six of its atoms to a layer, and never to a smaller one or a multiple of that, even where the two lattices match, so it usually meets the face at many different sites. The work of adhesion is the work to part them, or twice the metal's surface energy if that is less. The contact angle follows from it by the Young–Dupré equation.", "method": "r²SCAN+rVV10 with PAW at 450 eV, in the DFT code. The learned potential PET-MAD searched for the face's reconstruction and the film's placing, and DFT relaxed the lowest that it found, with the ceramic's lower half held and the film's outer layers rigid. There is no dipole correction. Each material's crystal and surface energy, and an insulator's band edges, were calculated once beforehand, and aren't among this design's timed runs.", "check_against_measurements": {"summary": "The work of adhesion was compared with published wetting, mostly read at second hand (Harding 1970, Ogino 1973, Li 1992, Gladkikh 2015, and others). Nearly all is of liquid drops, whose works were divided by 0.78, the median ratio of the liquids' measured tensions to the calculated surface energies. On 46 pairs, changes were 0.73 J/m² off, against 0.84 for predicting none, but changes of substrate alone were no better than predicting none, and Fe, Co and Ni on silica came out about 1 J/m² too low. So the least change is supported only for a change of metal. A single contact angle, fitted to all pairs, does better, at 0.60. Pairs that reacted in the laboratory were left out, though some are allowed here, such as Ti on MgO. The angle was not scored, and the height and the barrier are unchecked. Three pairs that were found later, on Y₂O₃ and BaTiO₃, were missed by 0.4 to 0.6 J/m², and leave those figures nearly as they are. Only 16 of the listed crystals were compared, so the rest are unchecked, as are films of Sb, Bi and compounds.", "properties": {"work of adhesion": {"bar": "missed, with an error in a change of 0.73 J/m² where at most 0.45 was allowed, and 73% of signs right where 80% were needed", "least_change_taken_as_resolved": "0.8 J/m²"}}, "failed": {"a work of adhesion's change between two substrates": "an error in a change of 0.68 J/m², against a bar of 0.45 and 0.60 for predicting no change"}}, "warnings": ["There is no Hubbard U, and no spin unless the metal is a magnet, so electrons that pass to the oxide's cations are poorly described."], "work_of_adhesion_J_per_m2": 0.59, "work_to_part_J_per_m2": 0.59, "work_to_part_before_sides_relax_J_per_m2": 0.65, "work_to_part_by_PET_MAD_J_per_m2": 0.16, "given_back_as_sides_relax_J_per_m2": {"film": 0.02, "ceramic": 0.04}, "contact_angle_degrees": 121, "metal_surface_energy_J_per_m2": 1.22, "ceramic_surface_energy_mean_of_both_faces_J_per_m2": 1.41, "first_layer_above_highest_ceramic_atom_angstrom": 2.31, "first_layer_to_nearest_ceramic_atom": {"Au–O": {"least_angstrom": 2.41, "mean_angstrom": 2.9, "film_atoms": 11, "film_atoms_near_the_least": 4, "near_means_within_angstrom": 0.35}, "Au–Li": {"least_angstrom": 3.13, "mean_angstrom": 3.49, "film_atoms": 11, "film_atoms_near_the_least": 6, "near_means_within_angstrom": 0.35}, "Au–Nb": {"least_angstrom": 3.33, "mean_angstrom": 3.7, "film_atoms": 11, "film_atoms_near_the_least": 5, "near_means_within_angstrom": 0.35}}, "in_the_top_angstrom_of_a_cell_of_the_bare_face": "3 O, 2 Li and 2 Nb", "area_angstrom2": 81.8, "film_principal_strains": [0.0527, -0.0301], "angle_as_laid_between_film_shortest_in_plane_bond_and_face_shortest_repeat_degrees": 13.1, "k_mesh": [4, 3, 1], "electron_barrier_with_HSE06_edges_eV": 1.4, "ceramic_HSE06_gap_on_its_mesh_eV": 5.07, "barrier_range_over_the_middle_atoms_eV": 0.47, "barrier_definition": "The bulk's HSE06 conduction edge, lined up on the electrostatic potential at the slab's middle atoms, less the slab's r²SCAN+rVV10 Fermi level. The range is the span of those atoms' line-ups. That span is between single sites of a thin, relaxed slab, and isn't the mean's error. In 173 test designs the innermost atoms alone moved the mean by at most about 0.25 eV.", "bulk_HSE06_and_r2SCAN_edges_seconds_on_16_CPUs": 8, "crystals": ["LiNbO₃ is indexed in R3c, with a = 5.114 Å, c = 13.845 Å, as DFT relaxed it. It started from the Crystallography Open Database's entry 2101175, which PET-MAD relaxed first."], "structure_relaxed_by_PET_MAD": {"cell_angstrom": [[-7.495, 0.0, 0.0], [-1.03, -10.909, 0.0], [0.0, 0.0, 30.167]], "elements": ["O", "O", "O", "O", "O", "O", "Li", "Li", "Li", "Li", "Nb", "Nb", "Nb", "Nb", "O", "O", "O", "O", "O", "O", "O", "O", "O", "O", "O", "O", "Li", "Li", "Li", "Li", "Nb", "Nb", "Nb", "Nb", "O", "O", "O", "O", "O", "O", "O", "O", "O", "O", "O", "O", "Li", "Li", "Li", "Li", "Nb", "Nb", "Nb", "Nb", "O", "O", "O", "O", "O", "O", "O", "O", "O", "O", "O", "O", "Li", "Li", "Li", "Li", "Nb", "Nb", "Nb", "Nb", "O", "O", "O", "O", "O", "O", "Au", "Au", "Au", "Au", "Au", "Au", "Au", "Au", "Au", "Au", "Au", "Au", "Au", "Au", "Au", "Au", "Au", "Au", "Au", "Au", "Au", "Au", "Au", "Au", "Au", "Au", "Au", "Au", "Au", "Au", "Au", "Au", "Au", "Au", "Au", "Au", "Au", "Au", "Au", "Au", "Au", "Au", "Au", "Au"], "positions_angstrom": [[-5.148, -4.038, 5.5], [-5.663, -9.493, 5.5], [-1.636, -0.36, 5.59], [-2.151, -5.815, 5.59], [-7.332, -2.372, 5.725], [-7.847, -7.826, 5.725], [-7.872, -4.988, 6.167], [-8.387, -10.443, 6.167], [-4.017, -5.349, 6.216], [-4.532, -10.804, 6.216], [-1.603, -1.906, 6.498], [-2.118, -7.36, 6.498], [-5.532, -2.584, 6.416], [-6.047, -8.039, 6.416], [-3.589, -1.994, 6.51], [-4.104, -7.449, 6.51], [-5.825, -0.501, 7.259], [-6.34, -5.956, 7.259], [-1.396, -3.874, 7.388], [-1.911, -9.328, 7.388], [-1.102, -1.205, 8.132], [-1.617, -6.659, 8.132], [-5.934, -3.222, 8.112], [-6.449, -8.677, 8.112], [-3.88, -4.878, 8.302], [-4.396, -10.332, 8.302], [-4.112, -2.791, 9.195], [-4.627, -8.245, 9.195], [-7.661, -2.682, 9.07], [-8.176, -8.136, 9.07], [-5.894, -5.2, 8.887], [-6.409, -10.655, 8.887], [-2.092, -4.782, 8.903], [-2.608, -10.237, 8.903], [-7.602, -4.854, 9.646], [-8.118, -10.308, 9.646], [-2.247, -3.182, 9.888], [-2.762, -8.636, 9.888], [-4.833, -1.161, 9.973], [-5.348, -6.616, 9.973], [-5.122, -3.901, 10.606], [-5.636, -9.358, 10.606], [-2.031, -0.453, 10.632], [-2.548, -5.906, 10.634], [-7.312, -2.092, 10.965], [-7.828, -7.555, 10.966], [-7.839, -5.399, 11.452], [-8.363, -10.851, 11.457], [-4.378, -5.528, 11.342], [-3.863, -0.081, 11.334], [-1.816, -2.043, 11.61], [-2.332, -7.495, 11.608], [-5.594, -2.475, 11.691], [-6.108, -7.932, 11.691], [-3.603, -2.163, 12.241], [-4.119, -7.628, 12.242], [-5.611, -0.465, 12.459], [-6.126, -5.928, 12.451], [-1.322, -3.937, 12.399], [-1.849, -9.394, 12.416], [-1.187, -1.142, 13.169], [-1.704, -6.608, 13.169], [-6.059, -3.206, 13.346], [-6.577, -8.66, 13.349], [-3.798, -4.663, 13.938], [-4.316, -10.116, 13.982], [-3.704, -2.616, 14.297], [-4.199, -8.064, 14.299], [-7.608, -2.17, 14.405], [-8.109, -7.616, 14.398], [-5.746, -5.259, 14.136], [-6.273, -10.706, 14.146], [-1.847, -4.656, 14.011], [-2.362, -10.118, 14.024], [-7.573, -5.237, 14.777], [-8.097, -10.696, 14.791], [-1.815, -3.122, 14.989], [-2.296, -8.585, 15.025], [-4.744, -1.25, 15.071], [-5.214, -6.695, 15.062], [-8.558, -14.176, 17.577], [-10.857, -16.169, 17.54], [-10.415, -19.124, 17.499], [-9.0, -11.204, 17.557], [-13.451, -15.154, 17.527], [-13.075, -18.143, 17.544], [-12.652, -21.129, 17.516], [-11.183, -13.189, 17.556], [-8.224, -17.136, 17.587], [-15.262, -20.121, 17.516], [-13.842, -12.206, 17.544], [-7.984, -12.549, 19.934], [-10.236, -14.561, 19.947], [-9.853, -17.548, 19.923], [-9.44, -20.482, 19.914], [-12.856, -13.554, 19.934], [-12.477, -16.534, 19.936], [-12.074, -19.504, 19.905], [-10.631, -11.569, 19.931], [-15.099, -15.538, 19.952], [-14.702, -18.517, 19.941], [-14.302, -21.488, 19.925], [-7.416, -10.951, 22.3], [-9.647, -12.934, 22.3], [-9.246, -15.909, 22.3], [-8.846, -18.885, 22.3], [-12.279, -11.942, 22.3], [-11.878, -14.918, 22.3], [-11.478, -17.893, 22.3], [-11.078, -20.868, 22.3], [-14.51, -13.926, 22.3], [-14.11, -16.901, 22.3], [-13.709, -19.876, 22.3], [-8.636, -14.256, 24.668], [-10.868, -16.24, 24.668], [-10.467, -19.215, 24.668], [-9.037, -11.281, 24.668], [-13.499, -15.248, 24.668], [-13.099, -18.224, 24.668], [-12.699, -21.199, 24.668], [-11.268, -13.265, 24.668], [-8.236, -17.232, 24.668], [-15.33, -20.207, 24.668], [-13.9, -12.273, 24.668]]}, "structure_relaxed_by_DFT": {"cell_angstrom": [[-7.495, 0.0, 0.0], [-1.03, -10.909, 0.0], [0.0, 0.0, 30.167]], "elements": ["O", "O", "O", "O", "O", "O", "Li", "Li", "Li", "Li", "Nb", "Nb", "Nb", "Nb", "O", "O", "O", "O", "O", "O", "O", "O", "O", "O", "O", "O", "Li", "Li", "Li", "Li", "Nb", "Nb", "Nb", "Nb", "O", "O", "O", "O", "O", "O", "O", "O", "O", "O", "O", "O", "Li", "Li", "Li", "Li", "Nb", "Nb", "Nb", "Nb", "O", "O", "O", "O", "O", "O", "O", "O", "O", "O", "O", "O", "Li", "Li", "Li", "Li", "Nb", "Nb", "Nb", "Nb", "O", "O", "O", "O", "O", "O", "Au", "Au", "Au", "Au", "Au", "Au", "Au", "Au", "Au", "Au", "Au", "Au", "Au", "Au", "Au", "Au", "Au", "Au", "Au", "Au", "Au", "Au", "Au", "Au", "Au", "Au", "Au", "Au", "Au", "Au", "Au", "Au", "Au", "Au", "Au", "Au", "Au", "Au", "Au", "Au", "Au", "Au", "Au", "Au"], "positions_angstrom": [[-5.148, -4.038, 5.5], [-5.663, -9.493, 5.5], [-1.636, -0.36, 5.59], [-2.151, -5.815, 5.59], [-7.332, -2.372, 5.725], [-7.847, -7.826, 5.725], [-7.872, -4.988, 6.167], [-8.387, -10.443, 6.167], [-4.017, -5.349, 6.216], [-4.532, -10.804, 6.216], [-1.603, -1.906, 6.498], [-2.118, -7.36, 6.498], [-5.532, -2.584, 6.416], [-6.047, -8.039, 6.416], [-3.589, -1.994, 6.51], [-4.104, -7.449, 6.51], [-5.825, -0.501, 7.259], [-6.34, -5.956, 7.259], [-1.396, -3.874, 7.388], [-1.911, -9.328, 7.388], [-1.102, -1.205, 8.132], [-1.617, -6.659, 8.132], [-5.934, -3.222, 8.112], [-6.449, -8.677, 8.112], [-3.88, -4.878, 8.302], [-4.396, -10.332, 8.302], [-4.112, -2.791, 9.195], [-4.627, -8.245, 9.195], [-7.661, -2.682, 9.07], [-8.176, -8.136, 9.07], [-5.894, -5.2, 8.887], [-6.409, -10.655, 8.887], [-2.092, -4.782, 8.903], [-2.608, -10.237, 8.903], [-7.602, -4.854, 9.646], [-8.118, -10.308, 9.646], [-2.247, -3.182, 9.888], [-2.762, -8.636, 9.888], [-4.833, -1.161, 9.973], [-5.348, -6.616, 9.973], [-5.124, -3.897, 10.59], [-5.638, -9.352, 10.589], [-2.025, -0.457, 10.609], [-2.547, -5.904, 10.61], [-7.318, -2.094, 10.937], [-7.834, -7.549, 10.932], [-7.853, -5.387, 11.472], [-8.38, -10.852, 11.46], [-4.371, -5.498, 11.378], [-3.855, -0.054, 11.359], [-1.822, -2.054, 11.603], [-2.334, -7.497, 11.599], [-5.605, -2.46, 11.67], [-6.12, -7.912, 11.667], [-3.612, -2.149, 12.221], [-4.125, -7.616, 12.22], [-5.64, -0.45, 12.447], [-6.148, -5.913, 12.444], [-1.337, -3.932, 12.385], [-1.866, -9.393, 12.378], [-1.17, -1.133, 13.128], [-1.683, -6.594, 13.126], [-6.055, -3.204, 13.31], [-6.593, -8.655, 13.303], [-3.812, -4.702, 13.877], [-4.336, -10.137, 13.93], [-3.774, -2.647, 14.24], [-4.219, -8.08, 14.231], [-7.59, -2.128, 14.433], [-8.088, -7.589, 14.414], [-5.742, -5.259, 14.143], [-6.28, -10.691, 14.137], [-1.855, -4.644, 14.014], [-2.372, -10.112, 13.996], [-7.59, -5.211, 14.749], [-8.128, -10.678, 14.76], [-1.883, -3.068, 14.908], [-2.339, -8.539, 14.923], [-4.802, -1.282, 14.998], [-5.266, -6.755, 14.986], [-8.506, -14.167, 17.345], [-10.879, -16.191, 17.28], [-10.386, -19.136, 17.302], [-9.008, -11.236, 17.322], [-13.448, -15.169, 17.207], [-13.075, -18.134, 17.341], [-12.639, -21.151, 17.288], [-11.15, -13.212, 17.333], [-8.254, -17.138, 17.374], [-15.22, -20.127, 17.236], [-13.826, -12.209, 17.355], [-7.983, -12.567, 19.669], [-10.224, -14.598, 19.658], [-9.872, -17.563, 19.661], [-9.441, -20.506, 19.629], [-12.843, -13.595, 19.648], [-12.491, -16.544, 19.654], [-12.083, -19.528, 19.638], [-10.643, -11.594, 19.659], [-15.094, -15.562, 19.671], [-14.717, -18.542, 19.662], [-14.312, -21.506, 19.653], [-7.445, -10.986, 21.975], [-9.676, -12.97, 21.975], [-9.276, -15.945, 21.975], [-8.875, -18.92, 21.975], [-12.308, -11.978, 21.975], [-11.907, -14.953, 21.975], [-11.507, -17.929, 21.975], [-11.107, -20.904, 21.975], [-14.539, -13.962, 21.975], [-14.139, -16.937, 21.975], [-13.738, -19.912, 21.975], [-8.665, -14.292, 24.342], [-10.897, -16.276, 24.342], [-10.496, -19.251, 24.342], [-9.066, -11.317, 24.342], [-13.528, -15.284, 24.342], [-13.128, -18.259, 24.342], [-12.728, -21.234, 24.342], [-11.297, -13.3, 24.342], [-8.265, -17.267, 24.342], [-15.36, -20.243, 24.342], [-13.929, -12.309, 24.342]]}, "run_times": ["search of a film's placings with PET-MAD (124 atoms): 72 s on 16 vCPUs (AMD EPYC).", "r²SCAN+rVV10 relaxation of a slab, 5 runs (44 to 124 atoms): 96 to 603 s each on 16 vCPUs (AMD EPYC, Intel Xeon).", "r²SCAN+rVV10 levels of a slab (124 atoms): 195 s on 16 vCPUs (Intel Xeon)."]}